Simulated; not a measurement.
{"formula": "CsRbZn2Sb2", "space_group": "P-3m1", "property": "band gap", "method": {"name": "HSE06, without phonons or spin–orbit coupling, but for the values that name the coupling", "program": "our DFT code", "known_error": "In our tests on 150 semiconductors to which it gave 1 to 4 eV, HSE06 missed the measured gap by 0.3 eV on average, and was up to about 1 eV too narrow in ionic ones."}, "notes": ["The change that spin–orbit coupling makes to the gap is from HSE06 made self-consistent with it.", "In our tests on 16 gaps under 4 eV, HSE06 with the coupling was 0.2 eV narrower than measured on average, and it can be 1 eV narrower in an ionic crystal."], "values": {"band_gap_eV": 1.24, "gap_type": "indirect, but nearly direct", "valence_top_at": "Γ", "conduction_bottom_at": "M", "least_direct_gap_eV": 1.25, "least_direct_gap_at": "Γ", "band_gap_with_spin_orbit_eV": 1.02, "least_direct_gap_with_spin_orbit_eV": 1.03}, "structure": {"cell": {"a": 4.535, "c": 11.541}, "sites": [["Cs", "1a", 0, 0, 0], ["Rb", "1b", 0, 0, 0.5], ["Zn", "2d", "1/3", "2/3", 0.2607], ["Sb", "2d", "1/3", "2/3", 0.7407]], "relaxed_in": "r²SCAN+rVV10", "starting_structure": "a calculated one from the Alexandria database"}, "ground_state": {"method": "r²SCAN+rVV10", "program": "our DFT code", "energy_above_hull_meV_per_atom": 0, "band_gap_eV": 0.88, "band_gap_with_spin_orbit_eV": 0.69, "magnetic_order": "none"}, "repeats": [{"of": "relaxation and ground state", "report": ["VASP relaxed CsRbZn₂Sb₂ again in r²SCAN+rVV10, from our DFT code's structure but with its own starting spins, with VASP's own PAW files and energies of the elements. Our DFT code's values are in brackets.", "It has space group P-3m1, with a = 4.538 Å (4.535 Å), c = 11.533 Å (11.541 Å), and no atom shifted by more than 0.004 Å within the cell.", "Formation energy: −0.497 eV per atom (−0.498).", "Volume: 34.27 Å³ per atom (34.26).", "Gap in HSE06: 1.24 eV (1.24).", "Gap in r²SCAN+rVV10: 0.88 eV (0.88).", "For the gap, VASP ran HSE06 on a coarse k-mesh. Its gap is corrected by the change in our DFT code's from that mesh to the ground state's, which is under 0.01 eV."], "run_times": {"this_calculation": ["The learned potential PET-OMat, finite-difference Hessian to precondition DFT's relaxation (6 atoms): 9 s on 4 vCPUs (AMD EPYC).", "Our DFT code, HSE06 single point with band energies (6 atoms, 36 k-points, bands at 2 k-points): 11 s on 16 vCPUs (AMD EPYC)."]}}], "run_times": {"this_property": ["Our DFT code, HSE06 single point, 2 runs (6 atoms): 6 s (72 k-points) and 6 s (36 k-points) on 16 vCPUs (AMD EPYC).", "Our DFT code, HSE06+SOC single point (6 atoms, 36 k-points): 27 s on 16 vCPUs (AMD EPYC).", "Together these used 10 vCPU-minutes."]}}